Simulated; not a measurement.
{"formula": "BaPdAuBi2", "space_group": "P2_1/m", "property": "electric field gradients and quadrupole couplings", "method": {"name": "r²SCAN+rVV10", "program": "our DFT code", "known_error": "These runs use's own PAW data, which differ from the ground state's."}, "notes": ["Spin–orbit coupling is left out, which can move the gradients at and beside Au and Bi. In our tests it moved some heavy elements' by next to nothing, and Bi's in Bi₂Se₃ by over half."], "caution": "Some of these results are doubtful; see the notes after them.", "structure": {"cell": {"a": 4.983, "b": 4.924, "c": 11.017, "beta": 91.25}, "sites": [["Ba", "2e", 0.2381, 0.25, 0.244], ["Pd", "2e", 0.253, 0.25, 0.6186], ["Au", "2e", 0.8035, 0.25, 1.0006], ["Bi", "2e", 0.2945, 0.25, 0.8659], ["Bi", "2e", 0.7484, 0.25, 0.5004]], "relaxed_in": "r²SCAN+rVV10", "starting_structure": "a calculated one from the Open Quantum Materials Database"}, "values": {"sites": {"Ba": {"Vzz_1e21_V_per_m2": 1.92, "asymmetry": 0.83, "isotope": "137Ba", "quadrupole_coupling_size_MHz": 11.0, "highest_NQR_line_MHz": 6.09}, "Pd": {"Vzz_1e21_V_per_m2": -1.13, "asymmetry": 0.32, "isotope": "105Pd", "quadrupole_coupling_size_MHz": 18.0, "highest_NQR_line_MHz": 5.28}, "Au": {"Vzz_1e21_V_per_m2": 2.42, "asymmetry": 0.81, "isotope": "197Au", "quadrupole_coupling_size_MHz": 32.0, "highest_NQR_line_MHz": 17.7}, "Bi1": {"Vzz_1e21_V_per_m2": -6.81, "asymmetry": 0.81, "Vzz_axis": "at 36° to its shortest bond (to Pd)", "isotope": "209Bi", "quadrupole_coupling_size_MHz": 69.5, "highest_NQR_line_MHz": 10.9}, "Bi2": {"Vzz_1e21_V_per_m2": -40.5, "asymmetry": 0.13, "Vzz_axis": "along c", "isotope": "209Bi", "quadrupole_coupling_size_MHz": 413, "highest_NQR_line_MHz": 68.7}}}, "ground_state": {"method": "r²SCAN+rVV10", "program": "our DFT code", "energy_above_hull_meV_per_atom": 25, "magnetic_order": "none"}, "notes_on_the_results": {"notes": ["The gradients are for atoms at rest. Vzz is the tensor's principal value of largest size. A coupling is the size of eQVzz/h, for the isotope's tabulated quadrupole moment Q (Stone, IAEA, INDC(NDS)-0833, 2021, and for Bi arXiv:2503.19488). A site's number counts its element's sites in the structure's order.", "At Bi1, a coarser mesh of k-points changes the gradient by 6%.", "By Löwdin's projections in our DFT code, Bi1's p orbital along the axis of Vzz holds 1.20 electrons, and the two across it 1.18 each on average; Bi2's p orbital along the axis of Vzz holds 1.24 electrons, and the two across it 1.03 each on average. These counts move charge from anions to cations, so they compare only between sites with like neighbours, and to about 0.03 electron. In our tests such counts followed large changes of a gradient, but not always those of about 10%.", "The gradient at Pd is what is left of large parts that cancel. In our repeats of gradients over 0.3 × 10²¹ V/m² that passed our other checks, our DFT code's and VASP's sizes differed by over a quarter at 3 of 36 sites of Pd.", "The gradient at Au is less sure than the known error says. Those of linear gold(I) were 11 to 38% too small, and those of square-planar gold(III) up to 1.9 mm/s off, most of all where the measured one is near zero.", "At Ba, Pd and Au, a coarser mesh of k-points may change the gradient by up to a quarter, or by 0.04 × 10²¹ V/m² where it is small.", "Where the asymmetry is near 1, Vzz's sign and axis say little."]}, "run_times": {"this_property": ["Our DFT code, r²SCAN+rVV10 single point with electric field gradients (10 atoms, 1,440 k-points): 42 s on 16 vCPUs (Intel Xeon).", "Our DFT code, r²SCAN+rVV10 single point with electric field gradients on a coarser k-mesh as a check (10 atoms, 648 k-points): 2.1 min on 4 vCPUs (Intel Xeon).", "Our DFT code, r²SCAN+rVV10 single point (10 atoms, 360 k-points): 33 s on 16 vCPUs (Intel Xeon).", "Together these used 28 vCPU-minutes."]}}